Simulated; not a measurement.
{"material": "LiIrIn2", "structure_type": "space group Fm-3m", "space_group": "Fm-3m (225)", "method": "Plane-wave PAW DFT, on a perfect, fully ordered crystal. r²SCAN, PBEsol and RPBE each relaxed it at 0 K within its space group, and searched its primitive cell for a lower electronic or magnetic state. Each keeps its own lattice. The main method is r²SCAN, whose lattice and moments any further method takes, with no such search. Spin–orbit coupling is left out unless it's named. The linearised Boltzmann equation was solved with harmonic phonons and their couplings from density-functional perturbation theory. It leaves out thermal expansion, anharmonicity, defects, and scattering by other electrons or by spins. A mean resistivity is that of the mean conductivity. A mean free path is the Fermi surface's ρλ over the resistivity, unless it's weighted by the current.", "lab_check": "This method missed its lab check. At room temperature the main method differed from the measured phonon-limited resistivities of 10 compounds by a factor of 1.6 on average (7 too low). Studies of one compound can differ by 70%. It differed from 16 less certain values, most of which include defects' resistance, by a factor of 1.9 on average (15 too low).", "conventional_cell_by_method": {"r²SCAN": {"a_A": 6.4797}, "PBEsol": {"a_A": 6.4456}, "RPBE": {"a_A": 6.5944}}, "primitive_cell_in_r²SCAN": {"vectors_A": [[0.0, 3.2399, 3.2399], [3.2399, 0.0, 3.2399], [3.2399, 3.2399, 0.0]], "fractional_sites": [["Li", 0.0, 0.0, 0.0], ["Ir", 0.5, 0.5, 0.5], ["In", 0.25, 0.25, 0.25], ["In", 0.75, 0.75, 0.75]]}, "by_method": {"r²SCAN": {"resistivity_uohm_cm": {"295 K": 8.98, "373 K": 11.5, "673 K": 20.9}, "at_295_K": {"mean_free_path_nm": 10.9, "current_weighted_mean_free_path_nm": 11.9}, "on_the_0_K_Fermi_surface": {"electron_phonon_coupling": 0.405, "transport_coupling": 0.39, "log_mean_phonon_meV": 10.1, "squared_plasma_energy_eV2": 49.8}}, "PBEsol": {"resistivity_uohm_cm": {"295 K": 8.75, "373 K": 11.2, "673 K": 20.4}, "at_295_K": {"mean_free_path_nm": 11.0, "current_weighted_mean_free_path_nm": 12.0}, "on_the_0_K_Fermi_surface": {"electron_phonon_coupling": 0.381, "transport_coupling": 0.368, "log_mean_phonon_meV": 10.0, "squared_plasma_energy_eV2": 48.1}}, "RPBE": {"resistivity_uohm_cm": {"295 K": 10.7, "373 K": 13.7, "673 K": 24.9}, "at_295_K": {"mean_free_path_nm": 9.43, "current_weighted_mean_free_path_nm": 10.2}, "on_the_0_K_Fermi_surface": {"electron_phonon_coupling": 0.42, "transport_coupling": 0.408, "log_mean_phonon_meV": 9.15, "squared_plasma_energy_eV2": 43.9}}, "r²SCAN with spin–orbit coupling": {"resistivity_uohm_cm": {"295 K": 10.5, "373 K": 13.4, "673 K": 24.5}, "at_295_K": {"mean_free_path_nm": 9.69, "current_weighted_mean_free_path_nm": 10.6}, "on_the_0_K_Fermi_surface": {"electron_phonon_coupling": 0.419, "transport_coupling": 0.405, "log_mean_phonon_meV": 10.0, "squared_plasma_energy_eV2": 44.1}}}, "mean_resistivity_at_295_K": {"range_across_methods_as_percent_of_their_mean": 20.0, "over_copper's_in_the_same_functional": {"r²SCAN": 5.41, "PBEsol": 5.39, "RPBE": 5.74, "r²SCAN with spin–orbit coupling": 6.34}}, "convergence_in_r²SCAN_at_295_K": {"meshes": {"electrons": [16, 16, 16], "phonons": [4, 4, 4], "scattering": [16, 16, 16]}, "compared_with": "only a scattering mesh of half the divisions", "largest_change_of_the_resistivity_along_an_axis_percent": -0.6}, "run_times": ["r²SCAN relaxation of the crystal, with a search for lower electronic states, in the DFT code (4 atoms): 52 s on 32 vCPUs (AMD EPYC).", "PBEsol relaxation of the crystal, with a search for lower electronic states, in the DFT code (4 atoms): 20 s on 32 vCPUs (AMD EPYC 9755).", "RPBE relaxation of the crystal, with a search for lower electronic states, in the DFT code (4 atoms): 18 s on 32 vCPUs (AMD EPYC).", "r²SCAN phonons and phonon-limited resistivity, in the DFT code, 2 runs (4 atoms): 45 to 55 s each on one H100.", "PBEsol phonons and phonon-limited resistivity, in the DFT code, 2 runs (4 atoms): 39 to 45 s each on one H100.", "RPBE phonons and phonon-limited resistivity, in the DFT code, 2 runs (4 atoms): 53 to 59 s each on one H100.", "r²SCAN with spin–orbit coupling phonons and phonon-limited resistivity, in the DFT code, 2 runs (4 atoms): 107 to 126 s each on one H100."]}